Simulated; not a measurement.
{"formula": "Sr2FeAs2O6", "space_group": "C2/m", "property": "band gap and magnetic moments under pressure", "method": {"name": "r²SCAN+U (U = 2.5 eV on Fe), from cells of slightly less and more volume with the shape and atoms relaxed, at 0 K", "program": "dft", "known_error": "In our tests of r²SCAN on nine mostly stiff crystals without moments, the gap's dE/d ln V was on average 1.0 eV from the measured one and its dE/dP 7 meV per GPa, though a soft crystal's error per GPa can be many times that, and those tests say nothing of a magnet's slopes."}, "notes": ["The remaining notes are on the crystal's structure and ground state.", "In our tests on oxides, the gap in r²SCAN with a U missed measured ones by 0.5 eV on average, and was about as often too wide as too narrow.", "r²SCAN+U can choose the wrong magnetic order, or give one to a crystal that really has none."], "caution": "The crystal's structure or ground state is in some doubt; see the notes after the results.", "structure": {"cell": {"a": 8.45, "b": 5.856, "c": 6.767, "beta": 110.25}, "sites": [["Sr", "4i", 0.207, 0, 0.6463], ["Fe", "2a", 0, 0, 0], ["As", "4i", 0.396, 0, 0.2651], ["O", "4i", 0.2458, 0, 0.0159], ["O", "8j", 0.0302, 0.2603, 0.271]], "relaxed_in": "r²SCAN+U (U = 2.5 eV on Fe)", "starting_structure": "a calculated one from the Alexandria database"}, "values": {"gap_slope_with_pressure_meV_per_GPa": -33.6, "gap_slope_with_log_volume_eV": 1.96, "least_direct_gap_slope_with_log_volume_eV": 2.02, "log_moment_slope_with_log_volume": 0.0, "hydrostatic_bulk_modulus_GPa": 58.4}, "ground_state": {"method": "r²SCAN+U", "program": "dft", "energy_above_hull_meV_per_atom": 157, "band_gap_eV": 2.79, "magnetic_order": "ferromagnetic", "kind_of_order_is_decided_in_this_method": false}, "notes_on_the_results": {"notes": ["With 2% less and more volume (steps of 0.02 in ln V), and the shape and atoms relaxed, in the same magnetic order, the pressure changes by +1.33 and −1.01 GPa, which is a bulk modulus of 58.4 GPa. Each 1% of volume changes a by 0.12%, b by 0.34% and c by 0.49%, and the angles too.", "The r²SCAN+U gap changes by −40 meV when squeezed and by +38 meV when stretched, so dE/d ln V is 1.96 eV and dE/dP is −33.6 meV per GPa.", "The least direct gap changes by −41 meV when squeezed and by +40 meV when stretched, so its dE/d ln V is 2.02 eV and its dE/dP is −34.5 meV per GPa.", "The integral of the spin density's size, which is 0.37 μB per atom, changes by +0.01% when squeezed and by 0.00% when stretched, so d ln m/d ln V is 0.00. The net moment doesn't change.", "The remaining notes are on the crystal's structure and ground state.", "The magnetic order is undecided, since the lowest states are too close to rank with confidence.", "The gap depends on the order: in r²SCAN+U and on the same k-points, another state, with opposed spins and no net moment, has a gap that is 0.14 eV wider."]}, "run_times": {"this_property": ["r²SCAN+U relaxation in a fixed cell, 9 runs (11 atoms, 297 k-points, spin-polarised): from 27 s (5 steps) to 64 s (7 steps) on 16 vCPUs, summing to 6.6 min.", "r²SCAN+U single point with band energies, 3 runs (11 atoms, 297 k-points, spin-polarised): from 16 s to 23 s (both of those: bands at 83 k-points) on 16 vCPUs, summing to 57 s.", "Together these used 2.0 vCPU-hours."]}}